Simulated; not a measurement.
{"step": "SiCl4* → SiCl3* + Cl*", "covered_by": "CH3*, 6 in the cell, or 3.8 a nm²", "face": "PtSi(011)", "about": "Part of a network of reactions for the thermal atomic layer deposition of PtSi on itself. The slab was cut from the crystal at rev-vdW-DF2's lattice (a = 5.657, b = 3.626, c = 5.967 Å), and is 8.2 Å thick, with its lowest 50% of atoms held and Si outermost. In rev-vdW-DF2 it had the lowest surface energy of 37 endings of 9 low-index faces that aren't polar, each in its smallest cell, at chemical potentials midway between those of the film's equilibria with its two neighbouring solids. In rev-vdW-DF2's tests of this slab with Cl, CO and an adatom, a finer k-mesh than the energies' moved an energy of adsorption by up to 0.02 eV (1.4%), and more held layers by 0.11 eV (9.7%), where the percentages are of those energies' mean size.", "method": "Plane-wave PAW DFT in our DFT code. rev-vdW-DF2 made the structures and vibrations, from starts that learned potentials proposed, and r²SCAN+rVV10, optB88-vdW and RPBE are single points on those structures. optB88-vdW is close kin to rev-vdW-DF2, so their agreement shows little. RPBE has no dispersion, so it binds large fragments too weakly, to the slab and to each other. A star marks what is adsorbed. Energies are electronic, with no zero-point energy unless they say so. PET-MAD ran with D3 dispersion. The slab is Pt48Si48, with its lowest 48 atoms held, in a cell of 1.58 nm² by 27.5 Å, with a dipole correction. Its k-mesh is 2×2 shifted for structures and 2×2 shifted for energies, which are extrapolated from a Gaussian smearing of 0.2 eV. Each energy had a search for lower electronic states. rev-vdW-DF2's also tested for a magnet, and the other methods have spin only where it found one. In a bond or a structure the slab's atoms are marked (s) and the layer's (l), and z is from the slab's highest atom under the layer alone. Atoms count as bonded within 1.22 times the sum of their covalent radii plus 0.1 Å, and hollows of different stacking aren't told apart. Wavenumbers are with the slab held still, so by the reduced mass the stretch of a bond to one of its atoms is too low, by up to about half where that atom is much the lighter. The layer is held still too, so the stretch of a heavy atom's bond to one of its light atoms can be several times too low. The layer's copies are spectators, and whatever the equation names is added to them. Every structure has that same count, which stay whole on the slab but are arranged anew, and its energy is taken against the layer alone, as its own search arranged it, which needn't be the lowest way. What is added can squeeze the spectators into the rest of a small cell, which can cost more than on a wide face at this coverage. Only a metal atom that is added, bare or in a complex, may bond to spectators, and not if one of its ligands is their like. Any other bond to one counts as another species, and so as another step. Whether such a layer would form, or last at a process's temperature, isn't tested here. Each reactant and product is at its lowest found, in a cell of its own with the whole layer. But SiCl4* was sought by landing the free molecule, so a lower form may lie behind a barrier. A path may pass through such a form, and the values still count from the given one.", "the_layer_alone_in_rev-vdW-DF2": {"copies_by_their_bonds": {"C to 1 Si": 6}}, "search": "The learned potential PET-MAD began 18 scans and 40 guesses with the bonds half made, tried tops in 80 further arrangements of the spectators, and refined the lowest. DFT tried 1 of its lowest paths, and a lower one may exist. Moves between sites, of the spectators too, are taken to be faster than the step.", "known_errors": ["Against 15 barriers of small molecules on Ru, Rh, Ir and NiAl, derived from measurements (three are those of functionals that match molecular beams, one of them RPBE), the mean absolute error was 0.41 eV (46% of the mean size) in rev-vdW-DF2, 0.50 (55%) in r²SCAN+rVV10, 0.35 (39%) in optB88-vdW and 0.16 (18%) in RPBE. On average rev-vdW-DF2 put the 7 from the gas 0.56 eV (77%) too low, the 5 splittings on the surface 0.29 eV (31%) too low and the 3 recombinations 0.28 eV (22%) too high. In rev-vdW-DF2, 29 differences between them of over 0.2 eV (0.87 on average) were 58% off, and 86% had the right sign. So rev-vdW-DF2 missed our pass mark (0.2 eV and 25%, with differences under 50% off and 85% right in sign). RPBE met it. Trends between faces are barely tested. No measured case had a halogen, a precursor or a large ligand, or was on Mo or a silicide.", "That check is of clean faces. Among spectators only two values were checked, water's binding among O on Ru and CO's barrier to burning among O on Rh (with 0.44 of a layer, against the measured 0.5), and the mean absolute error was 0.18 eV (20% of the mean size) in rev-vdW-DF2, 0.33 (37%) in r²SCAN+rVV10, 0.18 (21%) in optB88-vdW and 0.27 (30%) in RPBE. These are too few for a pass.", "A lower arrangement may exist. A fragment that is no step's reactant has seldom had such a start.", "Of 161 random states and tops on covered faces, a search twice as long from another seed found one lower by over 0.1 eV for 29 (18%), by 1.12 eV at most, and only a higher one for 25. It found one for 1 of the 2 that had none.", "In 14 random cases with no spin in the narrower cells, VASP's r²SCAN+rVV10 gave the saddles' heights over their two ends within 0.008 eV of this program's on average (1.0% of their mean size), and 0.04 eV at worst."], "outcome": "The top is a saddle that was converged on DFT's forces, with a negative curvature along its mode. DFT relaxations from its two sides gave the structures before and after it. Those could stop at 0.05 eV/Å, so either may be a shelf and no true minimum. The saddle's mode hardly changes the reacting Si–Cl distance, so it's mainly another motion, such as a turn, a slide or an approach to the slab.", "top_above_the_reactants_eV": {"covered": {"rev-vdW-DF2": 0.43, "r²SCAN+rVV10": 0.46, "optB88-vdW": 0.43, "RPBE": 0.78, "range": "0.35 eV, 67% of their mean size (0.03 eV without RPBE)"}, "clean": {"rev-vdW-DF2": 0.52, "r²SCAN+rVV10": 0.56, "optB88-vdW": 0.54, "RPBE": 0.79}}, "top_above_the_free_molecule_eV": {"covered": {"rev-vdW-DF2": 0.0, "r²SCAN+rVV10": -0.02, "optB88-vdW": -0.16, "RPBE": 1.1, "range": "1.26 eV, 394% of their mean size (0.16 eV without RPBE)", "signs": "differ, but only by RPBE's"}, "clean": {"rev-vdW-DF2": 0.13, "r²SCAN+rVV10": 0.12, "optB88-vdW": 0.04, "RPBE": 1.03}}, "rise_of_the_top_from_the_clean_face_eV": {"rev-vdW-DF2": -0.14, "r²SCAN+rVV10": -0.14, "optB88-vdW": -0.19, "RPBE": 0.07, "range": "0.26 eV, 193% of their mean size (0.05 eV without RPBE)", "signs": "differ, but only by RPBE's"}, "rates": {"about": "By transition-state theory, at kT/h over the highest in free energy of the top and the two sides, with no tunnelling, diffusion or count of equivalent paths. Where two fragments meet, a constant is per site, and is to be multiplied by both coverages. The adsorbate's atoms vibrate harmonically on a rigid slab, with imaginary modes and those under 50 cm⁻¹ raised to that, which understates the entropy of what is loosely bound. They leave out the layer's own vibrations and the entropy of its arrangements. The products apart have no energy here, so no rise to them is counted.", "°C": [200, 300, 400], "forward": {"rev-vdW-DF2_zero_point_change_to_the_top_eV": -0.02, "rev-vdW-DF2_prefactor_over_the_top_at_300_°C_per_s": "1.0e+12", "log10_rate_constant_per_s": {"rev-vdW-DF2": [7.6, 8.4, 9.0], "r²SCAN+rVV10": [7.4, 8.2, 8.8], "optB88-vdW": [7.6, 8.4, 9.0], "RPBE": [3.9, 5.3, 6.3], "range": [3.7, 3.1, 2.7], "range_without_RPBE": [0.2, 0.2, 0.2]}}, "from_the_gas": {"about": "Of an ideal gas that is trapped at every collision, and then either leaves or takes this step, on 15 sites a nm². It assumes a free way to where the path begins, which may be a ready hole in the layer, so the real chance may be orders of magnitude lower.", "collisions_per_site_and_s_at_10_Pa": [6200.0, 5600.0, 5200.0], "log10_chance_per_collision_if_the_way_in_is_free": {"rev-vdW-DF2": [-4.0, -3.9, -3.7], "r²SCAN+rVV10": [-3.9, -3.7, -3.6], "optB88-vdW": [-2.4, -2.5, -2.6], "RPBE": [-15.8, -13.5, -11.9], "range": [13.4, 11.0, 9.3], "range_without_RPBE": [1.6, 1.4, 1.1]}}}, "in_rev-vdW-DF2": {"apart": {"SiCl4*": "it lies clear of the slab", "Cl*": "Cl to 1 Si"}, "along_the_path": {"before": {"eV_against_the_top_on_the_structures_mesh": -0.44, "parting_Si2–Cl5_Å": 2.04, "bonded": "it lies clear of the slab"}, "top": {"eV_against_the_top_on_the_structures_mesh": 0.0, "parting_Si2–Cl5_Å": 2.09, "bonded": "Si to 1 Si"}, "after": {"eV_against_the_top_on_the_structures_mesh": -0.35, "parting_Si2–Cl5_Å": 3.51, "bonded": "Si to 1 Si; Cl to 1 Pt"}}, "at_the_top": {"bonds_to_the_slab_Å": {"Si2–Si(s)": [2.9]}, "own_bonds_Å": {"Cl1–Si2": 2.1, "Si2–Cl3": 2.08, "Si2–Cl4": 2.1, "Si2–Cl5": 2.09}, "bader_charge_e": -0.28, "bader_charges_e": {"Cl1": -0.73, "Si2": 2.62, "Cl3": -0.73, "Cl4": -0.72, "Cl5": -0.72}, "work_function_eV": {"the_layer_alone": 4.23, "with_it": 4.93}, "wavenumbers_cm-1": "86i 28 34 52 77 79 134 138 151 215 216 335 447 524 532", "to_the_nearest_spectators_Å": ["Cl4–H(l) 2.69", "Cl4–H(l) 2.82", "Cl3–H(l) 2.85"], "structure_Å": "Cl1 0.00 0.00 4.97; Si2 -0.30 0.27 2.91; Cl3 1.46 1.30 2.49; Cl4 -2.07 1.39 3.06; Cl5 -0.35 -1.75 2.38; Si(s) -0.87 0.76 0.11; H(l) -3.24 -0.91 2.31; H(l) -0.43 3.54 2.30; H(l) 4.21 0.58 2.25"}}, "notes": ["The two faces' tops are bound in unlike ways, so their difference includes a change of path.", "In RPBE the reactant lies above the free molecule at this structure, so barriers and rates from that state mean little there."], "run_times": ["a search for a fragment's layers with the learned potential PET-MAD (176 atoms): 6,573 s on 16 vCPUs (AMD EPYC).", "anneals by molecular dynamics, and relaxations with a learned potential, and not DFT (120 atoms): 118 s on one shared H100.", "relaxations with a learned potential, and not DFT (120 atoms): 1 s on one shared H100.", "rev-vdW-DF2 relaxation of a slab in our DFT code, 4 runs (120 atoms): 216 to 423 s each on 16 vCPUs (AMD EPYC).", "rev-vdW-DF2 single point on a slab in our DFT code, with a search for lower electronic states, 4 runs (120 to 125 atoms): 54 to 1,012 s each on 16 vCPUs (AMD EPYC, Intel Xeon).", "a search for a fragment's poses with the learned potential PET-MAD (101 atoms): 627 s on 16 vCPUs (Intel Xeon).", "a search for a step's saddles with the learned potential PET-MAD, 2 runs (101 to 125 atoms): 2,055 to 2,835 s each on 16 vCPUs (AMD EPYC, Intel Xeon).", "a search for a fragment's poses among spectators with the learned potential PET-MAD (125 atoms): 526 s on 16 vCPUs (Intel Xeon).", "rev-vdW-DF2 search for a saddle and its ends in our DFT code, with the learned potential PET-MAD choosing the steps (125 atoms): 636 s on 16 vCPUs (AMD EPYC).", "r²SCAN+rVV10 single point on a slab in our DFT code, with a search for lower electronic states, 2 runs (120 to 125 atoms): 208 to 394 s each on 16 vCPUs (AMD EPYC, Intel Xeon).", "optB88-vdW single point on a slab in our DFT code, with a search for lower electronic states, 2 runs (120 to 125 atoms): 77 to 107 s each on 16 vCPUs (Intel Xeon).", "RPBE single point on a slab in our DFT code, with a search for lower electronic states, 2 runs (120 to 125 atoms): 38 to 78 s each on 16 vCPUs (AMD EPYC, Intel Xeon).", "rev-vdW-DF2 force constants of an adsorbate by finite differences in our DFT code (125 atoms): 963 s on 16 vCPUs (Intel Xeon)."]}